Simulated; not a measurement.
{"material": "amorphous Nb₃₀Cu₂₀Ni₂₀Ti₁₅Zr₁₅", "nominal_atomic_percent": {"Cu": 20.0, "Nb": 30.0, "Ni": 20.0, "Ti": 15.0, "Zr": 15.0}, "how_its_cells_were_made": "The learned potential PET-MAD-S 1.6 cooled 6 melts of about 100 atoms (starting temperature 1800 to 2100 K) at 14 to 16 K/ps, with its pressure corrected to DFT's, to 45% of their starting temperature, and then to 300 K in a few ps. VASP, in r²SCAN at one k-point, without spin, then relaxed each glass's atoms and volume at 0 K. So fast a quench leaves more disorder than a real glass has, and the composition may really crystallise or unmix.", "cell": "Number 2 of 6. One cell's values scatter about the glass's.", "atoms_in_the_cell": {"Cu": 20, "Nb": 30, "Ni": 20, "Ti": 15, "Zr": 15}, "structure": {"method": "A learned potential's quench, relaxed in r²SCAN by VASP.", "cubic_cell_side_angstrom": 11.666, "positions_angstrom": {"Cu": [[2.96, 7.15, 4.19], [1.49, 1.82, 11.36], [6.16, 6.68, 11.03], [2.19, 4.87, 5.2], [6.0, 4.65, 0.57], [1.01, 0.61, 1.92], [11.08, 9.4, 10.2], [11.49, 4.48, 5.15], [1.57, 11.21, 9.87], [11.23, 8.18, 8.26], [2.7, 6.13, 8.73], [3.67, 3.2, 11.32], [5.97, 3.55, 10.21], [4.37, 5.01, 4.31], [7.96, 4.85, 10.47], [8.63, 3.98, 4.91], [5.43, 7.45, 4.5], [3.2, 1.65, 1.57], [8.95, 10.73, 6.49], [10.47, 2.61, 3.79]], "Nb": [[10.82, 8.92, 5.51], [4.86, 6.47, 2.14], [0.42, 9.71, 2.84], [6.49, 10.48, 7.54], [5.15, 11.41, 2.11], [11.65, 0.03, 4.77], [4.58, 8.54, 0.35], [2.94, 0.06, 3.97], [9.69, 7.88, 3.15], [11.2, 7.45, 0.77], [5.44, 1.61, 8.74], [8.83, 8.3, 7.56], [1.81, 9.26, 5.31], [2.11, 7.66, 1.42], [4.43, 9.69, 5.81], [3.8, 6.72, 6.53], [10.19, 0.59, 2.27], [9.58, 9.57, 0.84], [2.14, 8.79, 7.92], [7.4, 1.39, 3.11], [2.82, 10.73, 0.8], [8.04, 6.48, 1.14], [7.71, 8.6, 5.28], [5.77, 1.99, 0.8], [9.09, 10.54, 3.69], [7.99, 11.59, 0.65], [3.97, 10.52, 8.82], [4.64, 2.27, 3.81], [0.54, 6.42, 10.01], [3.55, 5.87, 11.2]], "Ni": [[0.47, 10.19, 0.43], [3.79, 0.78, 10.92], [2.37, 5.37, 2.74], [7.4, 8.81, 11.57], [7.56, 0.89, 7.62], [10.09, 3.74, 6.98], [1.68, 3.97, 10.07], [7.82, 6.13, 8.2], [2.44, 2.25, 5.8], [3.86, 3.98, 9.03], [6.49, 2.44, 5.75], [10.11, 5.18, 0.15], [4.1, 3.94, 1.96], [4.34, 7.81, 9.35], [7.68, 6.41, 3.67], [5.97, 7.83, 7.12], [11.18, 2.69, 1.2], [9.74, 1.5, 8.37], [10.44, 5.85, 8.05], [0.5, 1.7, 8.94]], "Ti": [[6.62, 8.46, 9.36], [11.66, 2.04, 6.51], [0.8, 6.79, 6.67], [8.65, 10.5, 9.49], [2.06, 8.66, 10.54], [0.49, 6.86, 3.84], [2.09, 11.62, 6.8], [5.49, 5.68, 8.72], [4.58, 0.84, 6.4], [3.88, 9.19, 3.04], [6.4, 11.27, 4.77], [7.82, 1.53, 10.06], [9.69, 6.28, 5.62], [2.84, 1.76, 8.88], [4.32, 3.69, 6.69]], "Zr": [[8.63, 3.01, 0.81], [6.65, 5.57, 5.96], [7.73, 3.54, 7.88], [9.28, 7.23, 10.18], [8.96, 1.45, 5.57], [1.14, 4.54, 0.75], [6.67, 4.17, 3.07], [5.85, 10.92, 10.74], [1.3, 4.16, 7.64], [6.83, 8.98, 2.51], [1.5, 2.82, 3.46], [10.56, 3.71, 9.75], [10.12, 4.98, 2.74], [11.23, 10.96, 7.91], [10.71, 0.59, 10.96]]}}, "density": {"method": "The volume that VASP's r²SCAN gave after the learned potential's quench.", "known_error": "Against 31 measured amorphous metals it was 3% high on average, and its root-mean-square error in a change was 9%.", "g_per_cm3": 7.65}, "resistivity": {"method": "Calculated by the Kubo–Greenwood formula, in r²SCAN without spin, by our plane-wave PAW DFT code, at 500 eV on a shifted 3×3×3 mesh. The formula's delta function is broadened to a half-width of 0.1 eV at 1/e of its height. The conductivity is averaged over the axes. The structure is VASP's relaxed one, with no thermal motion, so the temperature enters only by the Fermi function. Spin–orbit coupling, localisation beyond the cell, and a real sample's impurities, voids and surfaces are left out.", "known_error": "It narrowly missed our bar on 93 measured amorphous metals with under 40% of Mn, Fe and Co. It was about 10% low on average, and the root-mean-square error of the logarithm was 26% (32% among films), against 53% for one constant. By a split made afterwards, the 71 that are based on transition metals give 21% against 28%, with 83% of clearly different pairs in the right order, where our bar is 85%. All ten that measure over 300 µΩ cm came out at 0.4 to 0.7 of that. Only one of the 93 held nitrogen, and none was a boride or phosphide of an early transition metal.", "at_300_k_microohm_cm": 158.0, "at_other_broadenings_microohm_cm": {"0.05 eV": 157.0, "0.2 eV": 150.0, "0.4 eV": 141.0}, "notes_on_the_results": {"cautions": ["Among the checked alloys that were calculated at 100 to 200 µΩ cm, one constant did as well as this method (22%), so a small difference from another such alloy may not be real."]}}, "density_of_states": {"method": "Our sums over the same levels, in r²SCAN without spin, by our plane-wave PAW DFT code, each broadened by exp(−x²/s²) with s = 0.15 eV, and counting both spins.", "known_error": "It wasn't checked against measurements. A measured Sommerfeld coefficient is larger than the bare one, by the electrons' coupling to vibrations and spins.", "at_the_fermi_level_per_ev_and_atom": 0.87}, "run_times": ["r²SCAN ground state and Kubo–Greenwood sums in our DFT code (100 atoms): 416 s on 16 vCPUs (AMD EPYC)."]}